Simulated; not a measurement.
{"formula": "SrHfS3", "space_group": "Pnma", "property": "dielectric response", "method": {"name": "r²SCAN perturbation theory, at 0 K", "program": "dft"}, "notes": ["In our tests on crystals that have gaps under 1.5 eV and no Pb or Bi, the electronic permittivity was up to 40% off.", "The indices and the reflectance, at normal incidence, hold well below the gap and above the vibrations, and the polarisability is by Clausius and Mossotti's relation. A single permittivity is a mean over directions, and the single index and the reflectance follow from the mean electronic permittivity. The principal indices are listed lowest first, and the birefringence is their spread.", "Tensors have x along a and y in the plane of a and b, and a Born tensor is that of the atom at its site's listed position, with a row for each direction of the field. An element's sites are numbered in the structure's order.", "The listed frequencies are harmonic, at Γ and transverse, with each degenerate set given once. Stability away from Γ wasn't calculated.", "The values leave out spin–orbit coupling.", "The remaining notes are on the crystal's structure and ground state.", "A crystal with this formula and space group has been made, but this one began from another, predicted structure, and needn't have the same arrangement of atoms."], "caution": "Some of these results are doubtful; see the notes after them.", "values": {"static_permittivity": 20.8, "electronic_permittivity": 6.39, "ionic_permittivity": 14.4, "refractive_index": 2.53, "principal_refractive_indices": [2.443, 2.454, 2.681], "birefringence": 0.238, "reflectance_below_the_gap": 0.188, "electronic_polarisability_Å3_per_formula_unit": 17.5, "static_permittivity_tensor": [[16.7, 0, 0], [0, 31.5, 0], [0, 0, 14.1]], "electronic_permittivity_tensor": [[6.02, 0, 0], [0, 7.19, 0], [0, 0, 5.97]], "born_charges_e": [{"site": "Sr", "mean": 2.7, "tensor": [[2.9, 0, -0.23], [0, 2.21, 0], [0.47, 0, 3.0]]}, {"site": "Hf", "mean": 4.88, "tensor": [[3.97, 0, 0.83], [0, 6.71, 0], [0.8, 0, 3.96]]}, {"site": "S1", "mean": -2.39, "tensor": [[-2.38, 0, -0.56], [0, -1.8, 0], [-0.58, 0, -2.98]]}, {"site": "S2", "mean": -2.64, "tensor": [[-2.2, 0, -0.7], [0, -3.91, 0], [-0.61, 0, -1.81]]}, {"site": "S3", "mean": -2.55, "tensor": [[-2.29, 0, -0.38], [0, -3.2, 0], [-0.45, 0, -2.16]]}], "infrared_active_frequencies_cm-1": [47, 70, 73, 88, 103, 110, 118, 157, 159, 167, 186, 192, 200, 249, 250, 261, 271, 275, 313, 335, 349, 357], "permittivity_that_each_adds": [0.04, 0.3, 1.76, 1.08, 0.1, 0.0, 1.32, 0.21, 6.05, 0.03, 1.45, 0.26, 0.0, 0.03, 0.59, 0.87, 0.03, 0.01, 0.19, 0.0, 0.04, 0.02], "other_optical_frequencies_cm-1": [42, 49, 58, 59, 64, 64, 75, 92, 95, 98, 107, 119, 123, 134, 158, 159, 169, 175, 179, 183, 198, 209, 221, 223, 250, 257, 257, 266, 267, 298, 309, 309, 324, 352, 365], "highest_polar_longitudinal_frequency_cm-1": 366}, "structure": {"cell": {"a": 8.609, "b": 3.805, "c": 13.92}, "sites": [["Sr", "4c", 0.0616, 0.25, 0.1795], ["Hf", "4c", 0.3287, 0.25, 0.944], ["S", "4c", 0.2104, 0.25, 0.7853], ["S", "4c", 0.3354, 0.25, 0.5134], ["S", "4c", 0.4855, 0.25, 0.1048]], "relaxed_in": "r²SCAN", "starting_structure": "a calculated one from the Open Quantum Materials Database"}, "ground_state": {"method": "r²SCAN", "program": "dft", "energy_above_hull_meV_per_atom": 0, "magnetic_order": "none"}, "notes_on_the_results": {"notes": ["The k-mesh may be coarse for the vibrations. It wasn't refined further, since a small error in their forces would change the static permittivity by under 4%.", "The least direct gap is only 1.02 eV in r²SCAN, whose gaps are usually too narrow, so the electronic permittivity and the figures that grow with it may be too large. In our tests r²SCAN's ε∞ was 7% above measurement in GaAs, but 29% in Cu₂O, whose band edge has d states.", "Of the 14.4 that the ions add to the mean permittivity, 6.05 comes from the vibration at 159 cm⁻¹ (kinetic energy 71% S and 20% Sr), 1.76 from that at 73 cm⁻¹ (52% Sr and 40% Hf) and 1.45 from that at 186 cm⁻¹ (84% S). The lowest vibration that adds 0.1 or more is at 70 cm⁻¹ (53% Hf, 29% Sr and 18% S), and adds 0.30. The polar vibrations' mean frequency, weighted by what each adds and taken over inverse squares, is 122 cm⁻¹.", "The lowest optical vibration's kinetic energy is 83% Hf and 14% S, and the highest one's 90% S.", "The structure's symmetry forbids piezoelectricity.", "The remaining notes are on the crystal's structure and ground state.", "At its size, the gap in r²SCAN is typically 20 to 40% too narrow, by our tests, and can be under half the real one."], "on_the_method": {"known_error": "In our tests against measurements, in r²SCAN, electronic permittivities over 5, in transition metals' compounds, were typically 16% too high (12 crystals), and static ones from 20 to 40 were 16% off (20, mostly measured at room temperature)."}}, "run_times": {"this_property": ["r²SCAN DFPT Γ-point phonons, permittivity and Born charges with their ground state (20 atoms, 60 k-points, further k-points of its own for the field's response): 94 s on 16 vCPUs (AMD EPYC)."]}}